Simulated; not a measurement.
{"formula": "AgCd2InS4", "space_group": "Cm", "property": "dielectric response", "method": {"name": "r²SCAN perturbation theory for the field, and r²SCAN+rVV10 finite displacements for the vibrations, at 0 K", "program": "dft", "known_error": "In our tests against measurements, in r²SCAN, electronic permittivities over 5, in transition metals' compounds, were typically 16% too high (12 crystals), and static ones under 20 in those compounds were 13% off (10, mostly measured at room temperature)."}, "notes": ["In our tests on crystals that have gaps under 1.5 eV and no Pb or Bi, the electronic permittivity was up to 40% off.", "The indices and the reflectance, at normal incidence, hold well below the gap and above the vibrations, and the polarisability is by Clausius and Mossotti's relation. A single permittivity is a mean over directions, and the single index and the reflectance follow from the mean electronic permittivity. The principal indices are listed lowest first, and the birefringence is their spread.", "Tensors have x along a and y in the plane of a and b, and a Born tensor is that of the atom at its site's listed position, with a row for each direction of the field. An element's sites are numbered in the structure's order.", "The listed frequencies are harmonic, at Γ and transverse, with each degenerate set given once. Stability away from Γ wasn't calculated.", "The static permittivity is for a cell that keeps its shape, so it leaves out any part from a piezoelectric strain.", "The remaining notes are on the crystal's structure and ground state.", "r²SCAN+rVV10 puts Cu's and Ag's filled d levels too high, so such a compound's gap is typically 0.6 to 1.1 eV too narrow, and can close."], "caution": "Some of these results are doubtful; see the notes after them.", "values": {"static_permittivity": 9.67, "electronic_permittivity": 6.15, "ionic_permittivity": 3.53, "refractive_index": 2.48, "principal_refractive_indices": [2.462, 2.487, 2.488], "birefringence": 0.026, "reflectance_below_the_gap": 0.181, "electronic_polarisability_Å3_per_formula_unit": 29.7, "static_permittivity_tensor": [[9.79, 0, 0.68], [0, 9.76, 0], [0.68, 0, 9.47]], "electronic_permittivity_tensor": [[6.12, 0, 0.06], [0, 6.18, 0], [0.06, 0, 6.13]], "born_charges_e": [{"site": "Ag", "mean": 1.09, "tensor": [[1.05, 0, -0.03], [0, 1.09, 0], [0.11, 0, 1.13]]}, {"site": "Cd1", "mean": 2.18, "tensor": [[2.46, 0, -0.02], [0, 2.03, 0], [-0.08, 0, 2.04]]}, {"site": "Cd2", "mean": 2.14, "tensor": [[1.97, 0, 0.2], [0, 2.16, 0], [0.21, 0, 2.3]]}, {"site": "In", "mean": 2.82, "tensor": [[2.91, 0, 0.15], [0, 3.05, 0], [0.07, 0, 2.51]]}, {"site": "S1", "mean": -1.98, "tensor": [[-1.78, 0, 0.13], [0, -2.12, 0], [0.15, 0, -2.04]]}, {"site": "S2", "mean": -1.92, "tensor": [[-2.46, 0, 0.14], [0, -1.4, 0], [0.17, 0, -1.91]]}, {"site": "S3", "mean": -2.2, "tensor": [[-2.44, 0, -0.17], [0, -2.03, 0], [-0.22, 0, -2.12]]}, {"site": "S4", "mean": -2.14, "tensor": [[-1.72, 0, -0.41], [0, -2.78, 0], [-0.41, 0, -1.92]]}], "infrared_active_frequencies_cm-1": [23, 35, 42, 45, 47, 52, 109, 124, 142, 210, 221, 231, 242, 250, 268, 272, 277, 291, 303, 304, 329], "permittivity_that_each_adds": [0.05, 0.05, 0.02, 0.17, 0.03, 0.01, 0.17, 0.04, 0.1, 0.49, 0.7, 0.26, 0.35, 0.36, 0.28, 0.07, 0.1, 0.07, 0.05, 0.08, 0.1], "other_optical_frequencies_cm-1": [], "highest_polar_longitudinal_frequency_cm-1": 343}, "structure": {"cell": {"a": 15.053, "b": 4.11, "c": 7.151, "beta": 116.96}, "sites": [["Ag", "2a", 0, 0, 0], ["Cd", "2a", 0.2413, 0, 0.5728], ["Cd", "2a", 0.7507, 0, 0.0965], ["In", "2a", 0.4919, 0, 0.5238], ["S", "2a", 0.1868, 0, 0.1893], ["S", "2a", 0.4279, 0, 0.7795], ["S", "2a", 0.6784, 0, 0.6935], ["S", "2a", 0.9433, 0, 0.2934]], "relaxed_in": "r²SCAN+rVV10", "starting_structure": "a calculated one from the Materials Project"}, "ground_state": {"method": "r²SCAN+rVV10", "program": "dft", "energy_above_hull_meV_per_atom": 27, "magnetic_order": "none"}, "notes_on_the_results": {"notes": ["The least direct gap is only 0.57 eV in r²SCAN+rVV10, whose gaps are usually too narrow, so the electronic permittivity and the figures that grow with it may be too large. In our tests r²SCAN's ε∞ was 7% above measurement in GaAs, but 29% in Cu₂O, whose band edge has d states.", "Of the 3.53 that the ions add to the mean permittivity, 0.70 comes from the vibration at 221 cm⁻¹ (kinetic energy 76% S and 17% Cd), 0.49 from that at 210 cm⁻¹ (82% S and 15% Ag) and 0.36 from that at 250 cm⁻¹ (82% S). The lowest vibration that adds 0.1 or more is at 45 cm⁻¹ (34% Ag, 30% Cd, 22% In and 14% S), and adds 0.17. The polar vibrations' mean frequency, weighted by what each adds and taken over inverse squares, is 126 cm⁻¹. That leaves out those under 35 cm⁻¹, which together add only 0.05.", "The lowest optical vibration's kinetic energy is 60% Ag, 23% Cd and 16% S, and the highest one's 88% S and 12% In."]}, "run_times": {"this_property": ["r²SCAN+rVV10 finite-difference Γ-point phonons with their ground state (8 atoms, 192 k-points): 3.1 min on 16 vCPUs (AMD EPYC).", "r²SCAN DFPT permittivity and Born charges with their ground state (8 atoms, 192 k-points, further k-points of its own for the field's response): 6 s on one H100 GPU.", "Together these used 50 vCPU-minutes and 6 s of an H100."]}}